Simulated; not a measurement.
{"formula": "Ag3AuSe2", "space_group": "I4_132", "property": "point defect", "of": {"defect": "interstitial Ag"}, "method": {"name": "r²SCAN supercell at one k-point, searched from several starting structures in PBEsol, corrected for its size, and set against HSE06's band edges", "program": "VASP 6.6.1, with our DFT code for the band edges and the permittivity, and pydefect 0.10.1 for the correction"}, "notes": ["Where Ag has a partly filled d or f shell, its levels are less sure, since r²SCAN misplaces such a shell.", "Only its likeliest places were calculated, so a lower one may have been missed. Only the nearest neighbours are listed, so longer bonds may be left out.", "The remaining notes are on the crystal's structure and ground state.", "r²SCAN puts Cu's and Ag's filled d levels too high, so such a compound's gap is typically 0.6 to 1.1 eV too narrow, and can close."], "caution": "Some of these results are doubtful; see the notes after them.", "values": {"host_band_gap_eV": 0.89, "stable_charges": [1, 0], "transition_levels": [{"charges": "+1/0", "above_valence_band_eV": 0.88, "below_conduction_band_eV": 0.01, "kind": "shallow donor"}], "formation_energy_with_fermi_level_at_valence_band_top_eV": {"+1": -0.08, "0": 0.8}, "formation_energy_with_fermi_level_in_mid_gap_eV": 0.36, "growth_for_these_energies": {"favours_the_defect": "most", "chemical_potentials_from_elements_at_0_K_eV": {"Ag": -0.04}, "in_equilibrium_with": ["solid Ag₂Se from the Materials Project", "solid Ag₃Au from the Materials Project"]}, "opposite_growth": {"chemical_potentials_from_elements_at_0_K_eV": {"Ag": -0.17}, "in_equilibrium_with": ["solid AgAuSe₂ from Alexandria"], "adds_to_formation_energy_eV": 0.14}}, "structure": {"cell": {"a": 10.036}, "sites": [["Ag", "24f", 0.3708, 0, 0.25], ["Au", "8a", 0.125, 0.125, 0.125], ["Se", "16e", 0.2675, 0.2675, 0.2675]], "relaxed_in": "r²SCAN", "starting_structure": "a measured one from the Crystallography Open Database"}, "ground_state": {"method": "r²SCAN", "program": "our DFT code", "energy_above_hull_meV_per_atom": 0, "magnetic_order": "none"}, "notes_on_the_results": {"notes": ["Charges from +3 to −1 were calculated, in a supercell of 48 atoms whose images lie 10.0 Å apart. There, at one mean-value k-point, away from Γ, VASP relaxed nine defect structures with PBEsol, and then, with r²SCAN, the best at each charge that the defect held. A relaxation stops, often at its first step in the second functional, once it is predicted to gain under 4 meV more in the first or 8 meV in the second, and that gain is counted. One that runs out of steps may have up to 50 meV left. The size correction (after Kumagai and Oba) uses a static permittivity of 21, from our DFT code's perturbation theory with r²SCAN. That functional gives this crystal a direct gap of only 0.43 eV, so the permittivity is a rough one, from a coarse k-mesh that avoids the points of high symmetry.", "Aligned by the mean electrostatic potential, HSE06's valence-band top lies 0.37 eV below r²SCAN's, and its conduction-band bottom 0.12 eV above r²SCAN's, whose gap is 0.40 eV with the supercell's settings. These values leave out spin–orbit coupling, which widens the ground state's gap by 0.02 eV. Unless it is said below, a deep level stays put while those edges move, so its depth changes by that edge's shift.", "The level (+1/0) is shallow: no deeper state of its electron was found by a search that began in PBEsol, and a hydrogen-like model with a calculated band mass of 0.2 free-electron masses binds it by under 0.01 eV.", "At a charge of +1, it has 4 Se at 2.72 to 2.75 Å and 6 Ag at 2.82 to 3.09 Å.", "From its element at 0 K, whatever else that would form, it costs 0.04 eV less.", "With the Fermi level less than 0.08 eV above the valence-band top its energy is below zero, so it would form until it had pushed the Fermi level back.", "The remaining notes are on the crystal's structure and ground state.", "The ground state's band edges weren't searched for again with spin–orbit coupling, so its gap with that may be too wide."], "on_the_method": {"known_error": "This sort of defect wasn't checked systematically, but donors' levels deeper than 0.1 eV were 0.4 eV from measured ones on average, and anion vacancies' 0.6 eV; formation energies were 0.5 eV off for Schottky and Frenkel pairs, nearly all in halides, and a like calculation of neutral oxygen vacancies was 0.8 eV off."}}, "run_times": {"this_property": ["Our DFT code, HSE06 single point, 2 runs (24 atoms, 3×3×3 k-mesh): 1.7 min each on 16 vCPUs (AMD EPYC).", "Our DFT code, r²SCAN single point with band energies (24 atoms, 32 k-points, bands at 4 k-points): 22 s on 4 vCPUs (AMD EPYC).", "Our DFT code, r²SCAN DFPT permittivity and Born charges with their ground state (24 atoms, 3×3×3 k-mesh): 12 min on 16 vCPUs (AMD EPYC).", "Our DFT code, r²SCAN DFPT Γ-point phonons with their ground state (24 atoms, 3×3×3 k-mesh): 35 min on 16 vCPUs (AMD EPYC).", "pydefect, finite-size charge corrections, 9 runs: 2 to 4 s each on 4 vCPUs, summing to 23 s.", "Its runs, timed or not, include those on the perfect crystal, and any on an element, but not those behind its hull of competing phases."]}}